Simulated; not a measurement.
{"formula": "La2O2(CO3)", "space_group": "C2/c", "property": "band gap under pressure", "method": {"name": "r²SCAN, from cells of slightly less and more volume with the shape and atoms relaxed, at 0 K", "program": "dft", "known_error": "In our tests of r²SCAN on nine mostly stiff crystals without moments, the gap's dE/d ln V was on average 1.0 eV from the measured one and its dE/dP 7 meV per GPa, though a soft crystal's error per GPa can be many times that."}, "notes": ["The remaining notes are on the crystal's structure and ground state.", "The gap in r²SCAN is typically 20 to 30% too narrow, by our tests."], "values": {"gap_slope_with_pressure_meV_per_GPa": 11.0, "gap_slope_with_log_volume_eV": -1.26, "least_direct_gap_slope_with_log_volume_eV": -1.26, "hydrostatic_bulk_modulus_GPa": 115}, "structure": {"cell": {"a": 12.234, "b": 7.064, "c": 16.494, "beta": 104.3}, "sites": [["La", "8f", 0.0518, 0.0871, 0.4051], ["La", "8f", 0.1136, 0.4185, 0.5969], ["La", "8f", 0.2164, 0.419, 0.9055], ["C", "4e", 0, 0.804, 0.25], ["C", "8f", 0.1931, 0.223, 0.2498], ["O", "4e", 0, 0.9851, 0.25], ["O", "8f", 0.0235, 0.2838, 0.8205], ["O", "8f", 0.0667, 0.4157, 0.4475], ["O", "8f", 0.103, 0.0815, 0.559], ["O", "8f", 0.1248, 0.2682, 0.1799], ["O", "8f", 0.1743, 0.2658, 0.321], ["O", "8f", 0.2168, 0.3677, 0.7514], ["O", "8f", 0.2296, 0.0844, 0.9408]], "relaxed_in": "r²SCAN", "starting_structure": "a calculated one from the Materials Project"}, "ground_state": {"method": "r²SCAN", "program": "dft", "energy_above_hull_meV_per_atom": 0, "band_gap_eV": 4.35, "magnetic_order": "none"}, "notes_on_the_results": {"notes": ["With 2% less and more volume (steps of 0.02 in ln V), and the shape and atoms relaxed, the pressure changes by +2.41 and −2.18 GPa, which is a bulk modulus of 115 GPa. Each 1% of volume changes a by 0.42%, b by 0.41% and c by 0.19%, and the angles too.", "The r²SCAN gap changes by +24 meV when squeezed and by −27 meV when stretched, so dE/d ln V is −1.26 eV and dE/dP is 11.0 meV per GPa.", "The gap stays direct, so the least direct gap has nearly the same slope."]}, "run_times": {"this_property": ["r²SCAN relaxation in a fixed cell, 7 runs (48 atoms, 64 k-points): from 56 s to 1.8 min (both of those: 6 steps) on 16 vCPUs (AMD EPYC), summing to 9.0 min.", "r²SCAN single point with band energies, 3 runs (48 atoms, 15 k-points, bands at 27 k-points): 24 to 40 s each on 16 vCPUs (AMD EPYC), summing to 99 s.", "Together these used 2.8 vCPU-hours."]}}